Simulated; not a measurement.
{"formula": "Ta2Ni3Ru3", "space_group": "Pmmm", "property": "magnetic ground state among collinear orders", "method": {"name": "r²SCAN", "program": "dft", "known_error": "On metals of V to Ni other than oxides and halides in our tests, it told rightly whether a magnet has a net moment or is an antiferromagnet in 82 of 96, made strong magnets' net moments 14% too large on average, and gave moments to 13 of 22 that have no magnetic order. Its competing phases and elements may have used any of our builds. Put on one zero, their energies agreed within 0.13 meV per atom in nine of ten, but about one magnetic run in fifty ended in another state."}, "notes": ["The moments are spins alone, and a site's is that within a sphere whose radius is about 0.4 of its atom's shortest bond.", "A label such as Ni1 counts that element's sites, in the structure's order.", "The values with spin–orbit coupling rest on a further run, with no atom moved and the spins started along c. All the others leave it out.", "The polarisation is averaged over about 0.1 eV.", "Moments that are too large can reverse the polarisation's sign, as they do in iron.", "In our tests r²SCAN made most magnetic metals' net moments too large, a few by over half. A weak moment can be several times too large, and even a large one may not be real."], "caution": "Some of these results are doubtful; see the notes after them.", "structure": {"cell": {"a": 3.775, "b": 3.825, "c": 7.367}, "sites": [["Ta", "2q", 0, 0, 0.2469], ["Ni", "1e", 0, 0.5, 0], ["Ni", "2t", 0.5, 0.5, 0.2448], ["Ru", "1b", 0.5, 0, 0], ["Ru", "1d", 0.5, 0, 0.5], ["Ru", "1g", 0, 0.5, 0.5]], "relaxed_in": "r²SCAN", "starting_structure": "a calculated one from the Alexandria database"}, "values": {"magnetic_order": "ferromagnetic", "kind_of_order_is_decided_in_this_method": false, "net_moment_μB_per_formula_unit": 0.42, "magnetisation_T": 0.046, "site_moments_μB": {"Ni1": 0.16, "Ni2": 0.12, "Ru1": 0.06, "Ru3": 0.04}, "spin_polarisation_at_fermi_level_percent": 0, "with_spin_orbit": {"net_spin_moment_μB_per_formula_unit": 0.27}, "without_it_on_the_same_k_points": {"net_spin_moment_μB_per_formula_unit": 0.28}, "list_of_orders": [{"order": "parallel spins", "energy_meV_per_magnetic_atom": 0}, {"order": "no moments", "energy_meV_per_magnetic_atom": 1.0}]}, "ground_state": {"method": "r²SCAN", "program": "dft", "energy_above_hull_meV_per_atom": 10}, "notes_on_the_results": {"notes": ["By their coarse meshes of k-points, the list's energies can be several meV off.", "The magnetic order is undecided, since the lowest states are too close to rank with confidence. One of them has no moments, and the values are for another. DFT often gives a metal weak moments that the real one lacks, so this one's may not be real.", "No state is clearly lower than this one, of those found from ten collinear starts. The list's distances and energies, per Ni, are from rougher runs with fewer k-points, on the structure relaxed from parallel spins. With the two compared states relaxed and with the full k-points, the best other state lies 1.0 meV per Ni higher. One rougher run, whose opposed spins are slight within the atomic spheres, ended 1.7 meV per Ni above parallel spins, and isn't counted among the other states.", "Its states at the Fermi level have no value with spin–orbit coupling, since the ground state and the further runs with it and without it don't all have the same net moment, which may or may not be the coupling's doing."]}}